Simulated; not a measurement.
{"formula": "Eu2ZnGe2OS6", "space_group": "P-42_1m", "property": "cell", "units": {"volume": "Å³ per atom", "a": "Å", "c": "Å"}, "notes": ["A calculated cell leaves out zero-point and thermal expansion, unless its method names them.", "The starting structure is a measured one from the Crystallography Open Database, with 24 atoms in the primitive cell.", "Each ground state has the lowest of a few collinear magnetic orders, which needn't be the real crystal's.", "A method without structure_from relaxed the crystal itself. Its time sums all of its runs on this crystal, with any search of magnetic orders. A method with structure_from starts from that ground state, whose runs its time leaves out, and so does one with relaxed_again_from, which then relaxes the crystal by its own method. Runs on elements and free atoms, which many crystals share, are mostly left out too. Machines differ, so like runs' times can differ severalfold. K-points are counted before symmetry."], "notes_on_several_methods": [{"methods": ["LDA", "AM05", "BLYP", "PBE", "PBEsol", "revPBE", "RPBE", "BEEF-vdW", "optB86b-vdW", "optB88-vdW", "PBE+D3", "rev-vdW-DF2", "revPBE+D3", "rVV10", "vdW-DF-cx", "vdW-DF2", "vdW-DF3-opt2", "r²SCAN in VASP 6.6.1", "r²SCAN in ABINIT 10.8.3"], "note": "The ground state's runs didn't search the filling of the open d or f shell, so a state of lower energy, perhaps with a gap, may have been missed."}, {"methods": ["r²SCAN", "r²SCAN+D3", "r²SCAN+D4", "r²SCAN+rVV10"], "note": "r²SCAN can make the volume of a compound of divalent Eu 5% too small. It also binds trivalent Eu too weakly, by about 0.6 eV for each Eu atom beyond its usual error, in our test against measurement."}], "calculated": {"the local density approximation": [{"method": "LDA", "program": "our DFT code", "values": {"volume": 20.81, "a": 9.154, "c": 5.961}, "magnetic_order": "antiferromagnetic, undecided", "vCPU_hours": 3.4, "longest_run": "Our DFT code, LDA single point with band energies (48 atoms, 96 k-points, bands at 47 k-points, spin-polarised): 3.0 min on 16 vCPUs (AMD EPYC)"}], "GGAs": [{"method": "AM05", "program": "VASP 6.6.1", "values": {"volume": 21.9, "a": 9.305, "c": 6.071}, "magnetic_order": "antiferromagnetic, undecided"}, {"method": "BLYP", "program": "our DFT code", "values": {"volume": 24.37, "a": 9.624, "c": 6.313}, "magnetic_order": "antiferromagnetic, undecided", "vCPU_hours": 3.7, "longest_run": "Our DFT code, BLYP single point with band energies (48 atoms, 72 k-points, bands at 70 k-points, spin-polarised): 3.7 min on 16 vCPUs (AMD EPYC)"}, {"method": "PBE", "program": "VASP 6.6.1", "values": {"volume": 22.9, "a": 9.438, "c": 6.17}, "magnetic_order": "antiferromagnetic, undecided"}, {"method": "PBE", "program": "our DFT code", "values": {"volume": 22.94, "a": 9.444, "c": 6.173}, "magnetic_order": "antiferromagnetic, undecided", "vCPU_hours": 3.3, "longest_run": "Our DFT code, PBE single point with band energies (48 atoms, 100 k-points, bands at 43 k-points, spin-polarised): 2.9 min on 16 vCPUs (AMD EPYC)"}, {"method": "PBEsol", "program": "our DFT code", "notes": ["PBEsol puts Eu's filled 4f levels too high, which narrows the gap of a compound of divalent Eu or closes it, and its volume can be 10% too small."], "values": {"volume": 21.63, "a": 9.27, "c": 6.04}, "magnetic_order": "antiferromagnetic, undecided", "vCPU_hours": 3.3, "longest_run": "Our DFT code, PBEsol single point with band energies (48 atoms, 100 k-points, bands at 47 k-points, spin-polarised): 3.0 min on 16 vCPUs (AMD EPYC)"}, {"method": "PBEsol", "program": "VASP 6.6.1", "values": {"volume": 21.57, "a": 9.26, "c": 6.037}, "magnetic_order": "antiferromagnetic, undecided"}, {"method": "revPBE", "program": "our DFT code", "values": {"volume": 23.81, "a": 9.553, "c": 6.262}, "magnetic_order": "antiferromagnetic, undecided", "vCPU_hours": 3.6, "longest_run": "Our DFT code, revPBE single point with band energies (24 atoms, 160 k-points, bands at 94 k-points, spin-polarised): 2.9 min on 16 vCPUs (Intel Xeon)"}, {"method": "RPBE", "program": "our DFT code", "values": {"volume": 24.13, "a": 9.593, "c": 6.294}, "magnetic_order": "antiferromagnetic, undecided", "vCPU_hours": 4.5, "longest_run": "Our DFT code, RPBE single point with band energies (24 atoms, 160 k-points, bands at 94 k-points, spin-polarised): 6.7 min on 16 vCPUs (Intel Xeon)"}], "GGAs with dispersion forces": [{"method": "BEEF-vdW", "program": "VASP 6.6.1", "values": {"volume": 23.55, "a": 9.515, "c": 6.244}, "magnetic_order": "antiferromagnetic, undecided"}, {"method": "optB86b-vdW", "program": "VASP 6.6.1", "values": {"volume": 22.12, "a": 9.33, "c": 6.099}, "magnetic_order": "antiferromagnetic, undecided"}, {"method": "optB88-vdW", "program": "VASP 6.6.1", "values": {"volume": 22.52, "a": 9.384, "c": 6.138}, "magnetic_order": "antiferromagnetic, undecided"}, {"method": "PBE+D3", "program": "our DFT code", "values": {"volume": 21.96, "a": 9.309, "c": 6.083}, "magnetic_order": "antiferromagnetic, undecided", "vCPU_hours": 3.8, "longest_run": "Our DFT code, PBE+D3 single point with band energies (48 atoms, 100 k-points, bands at 43 k-points, spin-polarised): 3.9 min on 16 vCPUs (Intel Xeon)"}, {"method": "rev-vdW-DF2", "program": "VASP 6.6.1", "values": {"volume": 22.21, "a": 9.343, "c": 6.107}, "magnetic_order": "antiferromagnetic, undecided"}, {"method": "revPBE+D3", "program": "our DFT code", "values": {"volume": 21.78, "a": 9.28, "c": 6.069}, "magnetic_order": "antiferromagnetic, undecided", "vCPU_hours": 4.2, "longest_run": "Our DFT code, revPBE+D3 single point with band energies (48 atoms, 100 k-points, bands at 47 k-points, spin-polarised): 4.9 min on 16 vCPUs (Intel Xeon)"}, {"method": "rVV10", "program": "VASP 6.6.1", "values": {"volume": 22.79, "a": 9.42, "c": 6.163}, "magnetic_order": "antiferromagnetic"}, {"method": "vdW-DF-cx", "program": "VASP 6.6.1", "values": {"volume": 21.81, "a": 9.29, "c": 6.066}, "magnetic_order": "antiferromagnetic, undecided"}, {"method": "vdW-DF2", "program": "VASP 6.6.1", "values": {"volume": 24.44, "a": 9.637, "c": 6.316}, "magnetic_order": "antiferromagnetic, undecided"}, {"method": "vdW-DF3-opt2", "program": "VASP 6.6.1", "values": {"volume": 22.06, "a": 9.322, "c": 6.091}, "magnetic_order": "antiferromagnetic, undecided"}], "meta-GGAs": [{"method": "LAK", "program": "VASP 6.6.1", "values": {"volume": 23.24, "a": 9.464, "c": 6.228}, "magnetic_order": "ferromagnetic, undecided"}, {"method": "r²SCAN", "program": "our DFT code", "values": {"volume": 22.48, "a": 9.369, "c": 6.147}, "magnetic_order": "ferromagnetic, undecided", "vCPU_hours": 3.3, "longest_run": "Our DFT code, r²SCAN single point (24 atoms, 36 k-points, spin-polarised, light settings): 92 s on 4 vCPUs (Intel Xeon)"}, {"method": "r²SCAN", "program": "VASP 6.6.1", "values": {"volume": 22.47, "a": 9.369, "c": 6.143}, "magnetic_order": "ferromagnetic, undecided"}, {"method": "r²SCAN", "program": "ABINIT 10.8.3", "values": {"volume": 22.46, "a": 9.366, "c": 6.147}, "magnetic_order": "antiferromagnetic, undecided"}, {"method": "r²SCAN+D3", "program": "our DFT code", "values": {"volume": 22.08, "a": 9.314, "c": 6.109}, "magnetic_order": "ferromagnetic, undecided", "vCPU_hours": 2.9, "longest_run": "Our DFT code, r²SCAN+D3 single point (48 atoms, 36 k-points, spin-polarised): 1.9 min on 16 vCPUs (Intel Xeon)"}, {"method": "r²SCAN+D4", "program": "our DFT code", "values": {"volume": 22.2, "a": 9.33, "c": 6.12}, "magnetic_order": "ferromagnetic, undecided", "vCPU_hours": 2.8, "longest_run": "Our DFT code, r²SCAN+D4 single point with band energies (24 atoms, 72 k-points, bands at 34 k-points, spin-polarised): 1.7 min on 16 vCPUs (Intel Xeon)"}, {"method": "r²SCAN+rVV10", "program": "our DFT code", "values": {"volume": 22.08, "a": 9.316, "c": 6.106}, "magnetic_order": "ferromagnetic, undecided", "vCPU_hours": 2.7, "longest_run": "Our DFT code, r²SCAN+rVV10 single point (24 atoms, 16 k-points, spin-polarised): 75 s on 4 vCPUs (Intel Xeon)"}], "hybrid functionals": [{"method": "B3LYP", "program": "our DFT code", "values": {"volume": 24.05, "a": 9.569, "c": 6.304}, "magnetic_order": "ferromagnetic, undecided", "vCPU_hours": 13, "longest_run": "Our DFT code, B3LYP single point (48 atoms, 4 k-points, spin-polarised): 4.8 min on 32 vCPUs (AMD EPYC)"}, {"method": "HSE06", "program": "our DFT code", "values": {"volume": 23.01, "a": 9.442, "c": 6.195}, "magnetic_order": "ferromagnetic, undecided", "vCPU_hours": 18, "longest_run": "Our DFT code, HSE06 single point (48 atoms, 4 k-points, spin-polarised): 13 min on 32 vCPUs (Intel Xeon)"}, {"method": "HSE06+D3", "program": "our DFT code", "values": {"volume": 21.88, "a": 9.292, "c": 6.083}, "magnetic_order": "ferromagnetic, undecided", "vCPU_hours": 20, "longest_run": "Our DFT code, HSE06+D3 single point (48 atoms, 4 k-points, spin-polarised): 6.7 min on 32 vCPUs (AMD EPYC)"}, {"method": "HSEsol", "program": "our DFT code", "values": {"volume": 22.1, "a": 9.326, "c": 6.097}, "magnetic_order": "ferromagnetic, undecided", "vCPU_hours": 44, "longest_run": "Our DFT code, HSEsol relaxation (48 atoms, 4 k-points, spin-polarised, 8 steps): 36 min on 32 vCPUs (AMD EPYC)"}, {"method": "PBE0", "program": "our DFT code", "values": {"volume": 22.96, "a": 9.435, "c": 6.191}, "magnetic_order": "ferromagnetic, undecided", "vCPU_hours": 16, "longest_run": "Our DFT code, PBE0 single point (24 atoms, 8 k-points, spin-polarised): 8.7 min on 16 vCPUs (AMD EPYC)"}, {"method": "r²SCAN0", "program": "our DFT code", "values": {"volume": 22.7, "a": 9.394, "c": 6.173}, "magnetic_order": "ferromagnetic, undecided", "vCPU_hours": 25, "longest_run": "Our DFT code, r²SCAN0 single point (48 atoms, 4 k-points, spin-polarised): 19 min on 32 vCPUs (Intel Xeon)"}, {"method": "r²SCANh", "program": "our DFT code", "values": {"volume": 22.6, "a": 9.382, "c": 6.162}, "magnetic_order": "ferromagnetic, undecided", "vCPU_hours": 13, "longest_run": "Our DFT code, r²SCANh single point (24 atoms, 8 k-points, spin-polarised): 6.4 min on 16 vCPUs (AMD EPYC)"}]}, "without_a_value": [{"methods": ["SCAN in VASP"], "why": "Our set-up doesn't run it."}, {"methods": ["revTPSS in VASP"], "why": "Our set-up doesn't run it."}, {"methods": ["MS2 in VASP"], "why": "Our set-up doesn't run it."}, {"methods": ["r²SCAN-L in VASP"], "why": "Our set-up doesn't run it."}, {"methods": ["OFR2 in VASP"], "why": "Our set-up doesn't run it."}]}